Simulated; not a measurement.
{"formula": "Sr8NiMn2N8", "space_group": "C2/m", "property": "magnetic moments under pressure", "method": {"name": "r²SCAN, from cells of slightly less and more volume with the shape and atoms relaxed, at 0 K", "program": "dft", "known_error": "In our tests of r²SCAN on three strongly magnetic metals, the net moment's fall with pressure was within 12% of the measured one in two of them, but three times too small in YFe₂, and in 29 crystals whose d ln m/d ln V was 1 or more, another meta-GGA found no magnetic order in half, and typically differed by a factor of two in the rest."}, "notes": ["The remaining notes are on the crystal's structure and ground state.", "r²SCAN can give a metal moments that are too large, or that the real one lacks, and can choose the wrong order."], "caution": "The crystal's structure or ground state is in some doubt; see the notes after the results.", "values": {"log_moment_slope_with_log_volume": 0.88, "hydrostatic_bulk_modulus_GPa": 63.2}, "structure": {"cell": {"a": 18.569, "b": 5.319, "c": 7.49, "beta": 105.53}, "sites": [["Sr", "4i", 0.0988, 0, 0.4627], ["Sr", "4i", 0.1667, 0, 0.969], ["Sr", "4i", 0.2984, 0, 0.6932], ["Sr", "4i", 0.4731, 0, 0.2448], ["Ni", "2a", 0, 0, 0], ["Mn", "4i", 0.313, 0, 0.2939], ["N", "4i", 0.0229, 0, 0.7867], ["N", "4i", 0.2227, 0, 0.3267], ["N", "4i", 0.3245, 0, 0.0725], ["N", "4i", 0.3936, 0, 0.4885]], "relaxed_in": "r²SCAN", "starting_structure": "a guess, made by putting other elements into another crystal's structure, and relaxing or resizing it with learned potentials"}, "ground_state": {"method": "r²SCAN", "program": "dft", "energy_above_hull_meV_per_atom": 0, "magnetic_order": "ferrimagnetic", "kind_of_order_is_decided_in_this_method": false}, "notes_on_the_results": {"notes": ["With 2% less and more volume (steps of 0.02 in ln V), and the shape and atoms relaxed, in the same magnetic order, the pressure changes by +1.34 and −1.19 GPa, which is a bulk modulus of 63.2 GPa. Each 1% of volume changes a by 0.46%, b by 0.21% and c by 0.43%, and the angles too.", "The integral of the spin density's size, which is 0.34 μB per atom, changes by −1.69% when squeezed and by +1.82% when stretched, so d ln m/d ln V is 0.88. The net moment doesn't change.", "The remaining notes are on the crystal's structure and ground state.", "The magnetic order is undecided, since the lowest states are too close to rank with confidence.", "Without a U, r²SCAN may turn an insulating nitride with moments into a metal: in our tests HSE06 opened a gap of over 0.3 eV in 12 of 40 such metals."]}, "run_times": {"this_property": ["r²SCAN relaxation in a fixed cell, 9 runs (19 atoms, 240 k-points, spin-polarised): from 65 s (3 steps) to 3.7 min (6 steps) on 16 vCPUs, summing to 22 min."]}}